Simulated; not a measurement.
{"formula": "Ca3Ni", "space_group": "Cmcm", "property": "plasma frequency and Fermi velocity", "method": {"name": "r²SCAN+rVV10", "program": "The DFT code and BoltzTraP2 26.3.1", "known_error": "In our tests on 28 metals, its plasma frequencies missed the measured ones by 13% in the median and were mostly too high, most of all in the magnets Fe and FeSn, at 1.7 and 2.6 times the measured."}, "notes": ["BoltzTraP2 interpolated the bands from 2711 irreducible k-points. The sums over the Fermi surface are at 300 K, without spin–orbit coupling. The plasma frequency is Drude's, unscreened. All electrons are taken to have one mean free path λ, which isn't calculated. Correlations that make electrons heavier are left out."], "caution": "The crystal's structure or ground state is in some doubt; see the notes after the results.", "structure": {"cell": {"a": 3.948, "b": 12.798, "c": 9.519}, "sites": [["Ca", "4c", 0, 0.0849, 0.25], ["Ca", "8f", 0, 0.3518, 0.0695], ["Ni", "4c", 0, 0.7453, 0.25]], "relaxed_in": "r²SCAN+rVV10", "starting_structure": "a calculated one from the Alexandria database"}, "values": {"plasma_frequency_eV": 2.57, "rms_fermi_velocity_1e5_m_per_s": 3.8, "resistivity_times_mean_free_path_1e-16_ohm_m2": 30.3, "lowest_plasma_frequency_eV": 2.04, "highest_plasma_frequency_eV": 3.11, "resistivity_times_mean_free_path_along_best_axis_1e-16_ohm_m2": 22.2, "resistivity_times_mean_free_path_along_worst_axis_1e-16_ohm_m2": 44.7}, "ground_state": {"method": "r²SCAN+rVV10", "program": "dft", "energy_above_hull_meV_per_atom": 54, "magnetic_order": "none"}, "notes_on_the_results": {"notes": ["The plasma frequency is 3.11 eV along b, 2.45 along a and 2.04 along c, with a root mean square of 2.57. On their own k-mesh, these sums have 0.53 states per eV and atom at the Fermi level.", "The resistivity times λ is 22.2 × 10⁻¹⁶ Ω m² along b, 31.5 along a and 44.7 along c, with a harmonic mean of 30.3.", "The remaining notes are on the crystal's structure and ground state.", "Another structure of this formula, one built by analogy with a form of NiBi₃, in space group Pnma, lies 46 meV per atom below the crystal."]}, "run_times": {"this_property": ["r²SCAN+rVV10 single point with band energies, 10 runs (8 atoms, 180 k-points): from 12 s (bands at 66 k-points) to 32 s (bands at 1,356 k-points) on 16 vCPUs (AMD EPYC), summing to 2.8 min.", "BoltzTraP2, band interpolation and Boltzmann transport, 5 runs (8 atoms, 6 bands): from 3 s (66 irreducible k-points) to 40 s (2,711 irreducible k-points) on 4 vCPUs, summing to 61 s.", "Together these used 49 vCPU-minutes."]}}